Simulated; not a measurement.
{"formula": "LiFeV(PO4)2(OH)2", "space_group": "P1", "property": "magnetic ordering temperature, exchange couplings and magnons", "method": {"name": "r²SCAN+U (U = 2.5 eV on Fe and 1 eV on V) fit to collinear orders' energies, with a classical Monte Carlo", "program": "The DFT code and UppASD 6.0.2", "known_error": "On oxides and fluorides with a U it was mostly too low, and came within a quarter of the measured ordering temperature for 7 of 9 in our first test but only 1 of 11 in a second, where it gave 0.1 to 2 times the measured one, and it was far too high for a ferromagnetic iodide."}, "notes": ["The couplings are from the energies of collinear orders, with the relaxed crystal held. 27 runs were made, in cells of up to 34 atoms. The k-meshes have 32 to 60 points.", "The magnons are from linear spin-wave theory without anisotropy.", "The Curie–Weiss temperature is much rougher than an ordering temperature, and can have the wrong sign where couplings compete.", "A coupling's neighbours are the number of such pairs that an atom of its first site has, on average.", "With a U the couplings and magnons may still be too strong. Classical spins order too low, which can hide that in the temperature.", "The remaining notes are on the crystal's structure and ground state.", "In our tests on oxides, the gap in r²SCAN with a U missed measured ones by 0.5 eV on average, and was about as often too wide as too narrow.", "r²SCAN+U can choose the wrong magnetic order, or give one to a crystal that really has none."], "structure": {"cell": {"a": 5.245, "b": 5.235, "c": 7.312, "alpha": 105.99, "beta": 109.13, "gamma": 98.63}, "sites": [["Li", "1a", -0.0304, -0.0148, -0.0141], ["Fe", "1a", 0.7885, 0.4079, 0.8561], ["V", "1a", 0.7977, 0.4238, 0.3663], ["H", "1a", 0.1348, 0.445, 0.1982], ["H", "1a", 0.4742, 0.4704, 0.5434], ["P", "1a", 0.1279, 0.077, 0.6286], ["P", "1a", 0.469, 0.7639, 0.0964], ["O", "1a", 0.0438, 0.7752, 0.4791], ["O", "1a", 0.0911, 0.2699, 0.5009], ["O", "1a", 0.1609, 0.6942, 0.9545], ["O", "1a", 0.4324, 0.1484, 0.7722], ["O", "1a", 0.4971, 0.577, 0.2289], ["O", "1a", 0.5478, 0.07, 0.2347], ["O", "1a", 0.6734, 0.4821, 0.5884], ["O", "1a", 0.662, 0.7313, 0.9791], ["O", "1a", 0.9429, 0.102, 0.7531], ["O", "1a", 0.9348, 0.3501, 0.1358]], "relaxed_in": "r²SCAN+U (U = 2.5 eV on Fe and 1 eV on V)", "starting_structure": "a calculated one from the Materials Project"}, "values": {"neel_temperature_K": 37, "mean_field_temperature_K": 75, "curie_weiss_temperature_K": -50, "model_keeps_the_order": true, "magnon_bandwidth_meV": 34, "fastest_magnon_speed_km_per_s": 4.2, "slowest_magnon_speed_km_per_s": 1.1, "mean_spins_with_what_they_induce_μB": {"Fe": 5.0, "V": 1.0}, "chief_couplings": [{"pair": "Fe–V", "distance_Å": 3.62, "neighbours": 1, "spins": "opposed", "J_meV": -8.6}, {"pair": "Fe–V", "distance_Å": 3.69, "neighbours": 1, "spins": "opposed", "J_meV": -6.9}, {"pair": "Fe–V", "distance_Å": 5.29, "neighbours": 1, "spins": "parallel", "J_meV": 0.07}, {"pair": "Fe–V", "distance_Å": 5.42, "neighbours": 1, "spins": "opposed", "J_meV": 0.29}, {"pair": "Fe–V", "distance_Å": 5.57, "neighbours": 1, "spins": "opposed", "J_meV": 0.05}, {"pair": "Fe–V", "distance_Å": 6.0, "neighbours": 1, "spins": "parallel", "J_meV": 0.8}, {"pair": "Fe–V", "distance_Å": 6.16, "neighbours": 1, "spins": "parallel", "J_meV": 0.6}, {"pair": "Fe–Fe", "distance_Å": 5.24, "neighbours": 2, "spins": "opposed", "J_meV": -3.3}, {"pair": "Fe–Fe", "distance_Å": 5.24, "neighbours": 2, "spins": "parallel", "J_meV": -0.13}, {"pair": "Fe–Fe", "distance_Å": 7.31, "neighbours": 2, "spins": "parallel", "J_meV": -0.6}, {"pair": "V–V", "distance_Å": 5.25, "neighbours": 2, "spins": "opposed", "J_meV": -0.15}]}, "ground_state": {"method": "r²SCAN+U", "program": "dft", "energy_above_hull_meV_per_atom": 14, "magnetic_order": "antiferromagnetic"}, "notes_on_the_results": {"notes": ["They are fitted to E = −Σ J e·e over pairs of unit vectors, so a positive J favours parallel spins. There are 16 couplings, out to 7.3 Å, which take in those of longer bonds. Of the couplings, 5 are too small to tell from none, and taken as none. The fit has no separate term for 4 bonds within that reach, the shortest at 7.14 Å, so their couplings are either missing or taken in by others. The fit misses the energies by 0.05 meV per spin, where those energies span 20 meV per spin.", "All of one atom's couplings add up to: Fe +21.7, V +16.8 meV. In such a sum each counts as positive where it favours this order. In the model, parallel spins lie 19 meV per spin above this order, with the structure held.", "In the model this order is stable against every small turn, so no spiral, canting or other order lies lower.", "With the same couplings, quantum spins that all had one S would have mean-field and Curie–Weiss temperatures (S + 1)/S times as large as these classical ones. But the model's moments differ in size, and if the real spins do too, no such factor holds."]}, "run_times": {"this_property": ["r²SCAN+U single point, 27 runs (spin-polarised): from 12 s to 56 s (both of those: 34 atoms, 36 k-points) on 16 vCPUs, summing to 14 min.", "UppASD, classical Heisenberg Monte Carlo temperature scan with the model's ground state and spin waves (4 spins and 22 couplings per cell, supercells of some thousands of spins): 20 s on 16 vCPUs (AMD EPYC).", "Together these used 3.8 vCPU-hours."]}}